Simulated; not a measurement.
{"formula": "LiMgCrF6", "space_group": "P-31c", "property": "Bader charges", "method": {"name": "r²SCAN+U (U = 1 eV on Cr), with Bader's analysis of the density", "program": "our DFT code", "known_error": "In our tests on over 100 crystals, our DFT code's and VASP's mean charges of an element differed by 0.01 e in the median, and by about 0.3 e at most, in perchlorates, where our DFT code's match a calculation with all the electrons."}, "notes": ["A Bader charge is not an oxidation state: in a salt it's usually smaller, and in an alloy it also counts how the atoms share the space.", "Our own script averages the atoms' charges, and gives any maximum of the density on a bond between two like atoms of a non-metal or metalloid to those atoms.", "The remaining notes are on the crystal's structure and ground state.", "In our tests on five chlorides and bromides, the gap in r²SCAN with a U was up to 1.5 eV too narrow. We have tested no fluoride, whose gap may be several eV too narrow.", "r²SCAN+U can choose the wrong magnetic order, or give one to a crystal that really has none."], "caution": "The crystal's structure or ground state is in some doubt; see the notes after the results.", "structure": {"cell": {"a": 4.92, "c": 8.858}, "sites": [["Li", "2c", "1/3", "2/3", 0.25], ["Mg", "2b", 0, 0, 0], ["Cr", "2d", "2/3", "1/3", 0.25], ["F", "12i", 0.0121, 0.3414, 0.63]], "relaxed_in": "r²SCAN+U (U = 1 eV on Cr)", "starting_structure": "a guess, made by putting other elements into another crystal's structure, and relaxing or resizing it with learned potentials"}, "values": {"mean_charges_e": {"Li": 0.92, "Mg": 1.81, "Cr": 2.06, "F": -0.8}, "mean_basin_volumes_Å3": {"Li": 2.8, "Mg": 4.6, "Cr": 7.4, "F": 13.0}}, "ground_state": {"method": "r²SCAN+U", "program": "our DFT code", "energy_above_hull_meV_per_atom": 11, "magnetic_order": "ferromagnetic", "kind_of_order_is_decided_in_this_method": false}, "notes_on_the_results": {"notes": ["The remaining notes are on the crystal's structure and ground state.", "The crystal lies 11 meV per atom above another structure of this formula, one from our own calculations in space group P4_2nm.", "The magnetic order is undecided, since the lowest states are too close to rank with confidence."]}, "run_times": {"this_property": ["Our DFT code, r²SCAN+U single point with Bader charges (18 atoms, 320 k-points, spin-polarised): 9 s on 16 vCPUs (AMD EPYC)."]}}